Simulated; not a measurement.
{"formula": "PdPtGa", "space_group": "Pnma", "property": "orbital make-up of the electronic states", "method": {"name": "r²SCAN, with Löwdin's projections of the states", "program": "our DFT code", "known_error": "In our tests on 61 crystals, our DFT code and VASP agreed within 0.05 eV on a centre and 1 point on a share nine times in ten, but another choice of orbitals often changes a share by 10 to 60% of itself, and typically moves a centre by 0.1 eV, or by 0.3 for an early metal's d and 0.7 for a metal's p."}, "notes": ["Our DFT code projects the states on free atoms' orbitals, made orthogonal by Löwdin's method, and our own script averages over energy, so counts and shares are approximate.", "A shell's centre is the mean energy of the middle 80% of its filled states, over all its element's atoms, and its marks are the means around their 10% and 90% points. Its count includes its share of the bonds, so a formally empty shell has one too.", "Energies are from the Fermi level, and states are counted down to −12 eV, or −17 for Ga 4s and Ga 4p. A shell may have gaps between its marks, so its centre is a mean and needn't be a level. Weight in a distant band can pull a mark far out, and the centre too.", "Densities of states are of both spins, and are converged to about 5%, except beside narrow peaks and in dips. Those at the Fermi level are averaged over about 0.1 eV, so beside a steep edge they take in its tail.", "The rest of the states lies in shells that aren't named, such as most elements' outer s, or in no orbital, as between the atoms. Most metals' empty p shells aren't projected on, so their neighbours' counts and shares take in part of that weight.", "These states are calculated without spin–orbit coupling, which would split Pt 5d."], "structure": {"cell": {"a": 5.606, "b": 4.057, "c": 7.804}, "sites": [["Pd", "4c", 0.0418, 0.25, 0.2028], ["Pt", "4c", 0.1625, 0.25, 0.5664], ["Ga", "4c", 0.2109, 0.25, 0.8896]], "relaxed_in": "r²SCAN", "starting_structure": "a calculated one from the Alexandria database"}, "values": {"filled_shells": {"Pd 4d": {"electrons_per_atom": 9.3, "centre_eV": -2.99, "lower_mark_eV": -5.2, "upper_mark_eV": -1.3}, "Pt 5d": {"electrons_per_atom": 9.0, "centre_eV": -3.36, "lower_mark_eV": -5.6, "upper_mark_eV": -1.3}, "Ga 4s": {"electrons_per_atom": 1.1, "centre_eV": -7.39, "lower_mark_eV": -9.4, "upper_mark_eV": -2.0}, "Ga 4p": {"electrons_per_atom": 2.1, "centre_eV": -4.25, "lower_mark_eV": -7.2, "upper_mark_eV": -1.0}}, "states_at_the_fermi_level_per_eV_per_atom": 0.41, "mean_states_per_eV_per_atom_in_ranges_from_the_fermi_level": {"−1.5 to 0 eV": 0.65, "−0.3 to 0 eV": 0.41, "0 to 0.3 eV": 0.35, "0 to 1.5 eV": 0.25}, "shares_at_the_fermi_level_percent": {"Pd 4d": 28, "Pt 5d": 28, "Ga 4p": 26, "Ga 4s": 6, "the rest": 11}, "states_at_the_fermi_level_per_eV_per_atom_of_its_element": {"Pd 4d": 0.35, "Pt 5d": 0.35, "Ga 4s": 0.076, "Ga 4p": 0.33}}, "ground_state": {"method": "r²SCAN", "program": "our DFT code", "energy_above_hull_meV_per_atom": 0, "magnetic_order": "none"}, "notes_on_the_results": {"notes": ["Within 1.5 eV of the Fermi level the density of states, per eV and atom and averaged over about 0.1 eV, is highest (1.39) at the lower end of that range. Within 1.5 eV of the Fermi level it is lowest (0.16) at +0.80 eV."]}, "run_times": {"this_property": ["Our DFT code, r²SCAN single point with density of states (12 atoms, 315 k-points, 1,728-point k-mesh for the density of states): 39 s on 16 vCPUs (AMD EPYC)."]}}